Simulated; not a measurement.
{"defect": "a regular O atom, as a place where a carrier may trap itself", "place": "4.3 Å into the amorphous HfO₂ from interface 1, amorphous InGa₃Zn₂O₈ under amorphous HfO₂", "stack": "amorphous HfO₂ on amorphous InGa₃Zn₂O₈", "series": ["regular sites of one stack as traps, in a stack of amorphous HfO₂ on amorphous InGa₃Zn₂O₈"], "model": "The clean cell has 260 atoms and is 11.0 × 11.0 Å in the plane. It repeats 14 Å of amorphous InGa₃Zn₂O₈ and 12 Å of amorphous HfO₂, with no vacuum. The periodic stack has 14 Å of amorphous InGa₃Zn₂O₈ and 12 Å of amorphous HfO₂, with two abrupt interfaces and no hydrogen. Both glasses were melted and quenched together, with walls to keep their cations from mixing, on the learned potential NEP89, and then annealed on the learned potential PET-MAD, while a restraint kept the layers from polarising along the normal. This one was chosen from 8 that r²SCAN relaxed, by their energies, gaps, built-in fields and odd coordinations. It was quenched as InGaZnO₄, and Ga then replaced half of the In, evenly in depth and on the sites with fewer neighbours. r²SCAN aged it by keeping whichever of 601 local disturbances lowered it, and relaxed its atoms and its period at a fixed area. The glass rearranged on that replacement, with atoms moving by up to 2.3 Å, so a site may have other neighbours than in the InGaZnO₄ stack. It is one model of many possible local structures.", "method": "Plane-wave PAW DFT in our DFT code, with waves that fade out about a cutoff of 510 eV and end at 561, the one k-point (¼, ¼, ¼) and 0.01 eV of Gaussian smearing. The meta-GGA r²SCAN and the screened hybrid HSE06 each relaxed all the atoms, at a fixed lattice. The learned potential PET-MAD, which knows no charge, relaxed 42 starts near this site and proposed 8 forms. Rough neutral single points, and then the relaxed states' orbitals, suggested which charges could be stable with the Fermi level between about 0.3 and 4.5 eV on HSE06's scale below. No charge past ±4 was tried, nor past ±2 in a cell that differs from the clean one only by an O atom or an added H. r²SCAN relaxed the likeliest forms, and some that were built by rule, with the charge +2, +1 or 0. In each charge that it held, it also relaxed any new form among the lowest two that another learned potential found from those forms and 32 or more distortions. That search had two rounds, whose starts and forms are counted together, repeats included. The second had more and other distortions, and handed up to twice as many forms to r²SCAN. HSE06 relaxed the lowest of them and further starts, with the charge +2, +1 or 0. Each charge's lowest state was then solved again, in every functional, with a free spin and a search for lower electronic states. A charge counts only if it stays at the defect. Its periodic images are removed by this study's own solution of Komsa and Pasquarello's model, with a Gaussian charge and a fitted dipole between layers of calculated permittivity, lined up at the far atoms. As a check, HSE06 relaxed each state again in a cell of twice the area, without that search. A layer's band edges are calculated apart, in the same functional on a k-mesh, and lined up by the potential at its inner atoms. They are the bulk material's, and lack a thin layer's confinement, though a monolayer's are those of the lone sheet. A crystal's have r²SCAN's shift from spin–orbit coupling, which nothing else has, and a glass's lie in the tails of its bands. No energy has vibrations or temperature.", "known_errors": "Against 10 measured levels of dangling bonds at Si and SiC under SiO₂, HSE06 was 0.58 eV off on average (28% of the gap). That failed our check, as it did no better between like cases than predicting no change. On Si its +1/0 levels were on average 0.31 eV too low (28%), and its 0/−1 levels 0.13 eV too high (12%). On SiC those of a C adatom over a second-layer C, which may not be the measured centre, were 2.01 eV too high (62%). Against 46 measured levels of main-group defects in bulk crystals, placed in the middle of such stacks' channels, HSE06 gave a value for 43, and was 0.13 eV off on average (7% of the gap). That missed our marks, but beat predicting no change between like cases. Against 24 measured levels of transition metals placed likewise, HSE06 was 0.18 eV off on average (13% of the gap). That passed our check. Against 9 measured levels in insulators, which are less surely assigned, HSE06 gave a value for 7, and was 0.54 eV off on average (8% of the insulator's calculated gap), mostly too low. That missed our marks, but beat predicting no change between like cases. Against 36 measured valence offsets at insulators, HSE06 was 0.73 eV off on average (36% of their size), mostly too low. That missed our marks, but beat predicting no change between like cases. HSE06's isotropic hyperfine couplings were a median of 22% from 9 measured ones. That missed our marks, but beat predicting no change between like cases. A 4×4 k-mesh moved r²SCAN's formation energies of seven defects by up to 0.03 eV (about 1%) in a stack on Si that is 12 Å wide, and a Si vacancy's by 0.18 eV (about 5%) in one of 11 Å. The search for forms had one round unless the method says two, and it can miss a lower one, above all in a glass. After one round, a harder search put some charge over 0.1 eV lower in r²SCAN in 18 of 70 random defects, by 0.55 eV on average (19% of those formation energies) and up to 1.3. After two, a third round did so in 8 of 50 others, by 0.47 eV on average (23% of those formation energies) and up to 1.0. A state with fewer than two unpaired electrons had our DFT code's light search for lower electronic states, and its standard one lowered none of 180 such states. In 139 defects, VASP's r²SCAN levels on the same structures differed by 0.02 eV on average (0.8% of the first layer's HSE06 gap).", "notes": ["In HSE06's charge +2 every held start rebonded, so that the defect left the site at which it was made, or spread into the glass. A level to a charge that stayed includes that rearrangement, which needn't be undone when the carrier returns.", "The clean stack has this site as it stands, so the formation energies are only those of charging or reshaping it.", "The defect may have further levels in its own layer's wider gap, since a charge whose orbital lies in the bands of amorphous InGa₃Zn₂O₈ can't be kept on it here.", "A level within about 1 eV of an edge of amorphous HfO₂ may be that of a carrier which the glass traps by itself, beside the defect.", "In HSE06 the valence band of amorphous HfO₂ reaches into the gap of amorphous InGa₃Zn₂O₈, to 0.53 eV, so a level or a Fermi level under that lies in that band."], "conventions": "Edges, levels and orbitals count from each functional's own valence edge of amorphous InGa₃Zn₂O₈, where that layer comes nearest to the defect. A formation energy has the Fermi level there. Atoms keep their numbers in the clean stack. The near atoms' places count from the defect's centre, with z across the layers. Each is at its periodic image nearest that, so a bond may cross the cell's edge. An IAO charge is an atom's charge in our DFT code's intrinsic atomic orbitals. A distortion includes any shift of whole layers against each other, which so small a cell can exaggerate.", "the_site_in_the_clean_stack_in_HSE06": {"atoms": [{"atom": "O64", "bonds_angstrom": ["Hf 2.107", "Hf 2.120", "Hf 2.305"], "bond_angles_degrees": [102.1, 104.0, 130.3], "iao_charge": -0.82}]}, "band_edges_eV": {"HSE06": {"amorphous InGa₃Zn₂O₈": {"valence": 0.0, "conduction": 2.86}, "amorphous HfO₂": {"valence": 0.53, "conduction": 6.09}}, "HISS": {"amorphous InGa₃Zn₂O₈": {"valence": 0.0, "conduction": 3.81}, "amorphous HfO₂": {"valence": 0.58, "conduction": 6.93}}, "TASK": {"amorphous InGa₃Zn₂O₈": {"valence": 0.0, "conduction": 2.71}, "amorphous HfO₂": {"valence": 0.39, "conduction": 5.7}}, "r²SCAN": {"amorphous InGa₃Zn₂O₈": {"valence": 0.0, "conduction": 1.71}, "amorphous HfO₂": {"valence": 0.41, "conduction": 4.86}}}, "lowest held charges as the Fermi level rises through the gap of amorphous InGa₃Zn₂O₈": {"HSE06": ["+2", "0"], "HISS": ["+2", "0"], "TASK": ["+2", "0"]}, "charge_transition_levels": [{"charges": "+2/+1", "eV": {"HSE06": 1.83, "HISS": 2.43, "TASK": 0.57}, "against amorphous InGa₃Zn₂O₈": {"in the gap": ["HSE06", "HISS", "TASK"]}, "in_HSE06": {"both_charges_can_be_the_lowest": false, "note": "The two charges differ in their bonds, so the distortion and any relaxation energy include that rebonding, which may have a barrier.", "from the edges of amorphous InGa₃Zn₂O₈, eV": {"over_valence": 1.83, "under_conduction": 1.03}, "from the edges of amorphous HfO₂, eV": {"over_valence": 1.3, "under_conduction": 4.26}, "eV in a cell of twice the area": 1.91}}, {"charges": "+2/0", "eV": {"HSE06": 1.41, "HISS": 1.93, "TASK": 0.3}, "against amorphous InGa₃Zn₂O₈": {"in the gap": ["HSE06", "HISS", "TASK"]}, "in_HSE06": {"both_charges_can_be_the_lowest": true, "mass_weighted_distortion_angstrom_root_u": 14.3, "note": "The two charges differ in their bonds, so the distortion and any relaxation energy include that rebonding, which may have a barrier.", "from the edges of amorphous InGa₃Zn₂O₈, eV": {"over_valence": 1.41, "under_conduction": 1.45}, "from the edges of amorphous HfO₂, eV": {"over_valence": 0.88, "under_conduction": 4.68}, "eV in a cell of twice the area": 1.48}}, {"charges": "+1/0", "eV": {"HSE06": 0.99, "HISS": 1.42, "TASK": 0.02, "r²SCAN": 0.27}, "against amorphous InGa₃Zn₂O₈": {"in the gap": ["HSE06", "HISS", "TASK", "r²SCAN"]}, "in_HSE06": {"both_charges_can_be_the_lowest": false, "mass_weighted_distortion_angstrom_root_u": 6.5, "from the edges of amorphous InGa₃Zn₂O₈, eV": {"over_valence": 0.99, "under_conduction": 1.88}, "from the edges of amorphous HfO₂, eV": {"over_valence": 0.45, "under_conduction": 5.1}, "at the fixed atoms of charge +1": {"vertical_level_eV": 2.55, "relaxation_energy_eV": 1.56}, "eV in a cell of twice the area": 1.05}}], "charge_states": [{"charge": "+2", "formation_energy_eV": {"HSE06": -2.82, "HISS": -3.86}, "in_HSE06": {"net_spin_moment_mu_B": 0, "atoms": [{"atom": "O64", "bonds_angstrom": {"O239": 1.469, "Hf146": 2.167, "Hf159": 2.337, "Hf173": 2.647}, "bond_angles_degrees": [71.1, 94.0, 101.9, 109.1, 110.2, 140.5], "iao_charge": -0.43, "iao_charge_in_the_clean_stack": -0.82}, {"atom": "O109", "bonds_angstrom": {"Hf171": 1.954, "Zn60": 1.974, "Hf170": 2.095}, "bond_angles_degrees": [93.8, 132.2, 132.4], "iao_charge": -0.91, "iao_charge_in_the_clean_stack": -0.94}, {"atom": "Hf147", "bonds_angstrom": {"O91": 1.932, "O63": 1.966, "O242": 2.022, "O89": 2.1, "O259": 2.127}, "iao_charge": 1.53, "iao_charge_in_the_clean_stack": 1.51}, {"atom": "Hf168", "bonds_angstrom": {"O190": 1.975, "O120": 2.015, "O255": 2.025, "O73": 2.053, "O248": 2.098}, "iao_charge": 1.56, "iao_charge_in_the_clean_stack": 1.54}, {"atom": "O239", "bonds_angstrom": {"O64": 1.469, "Hf180": 2.132, "Hf146": 2.188}, "bond_angles_degrees": [69.5, 101.5, 156.3], "iao_charge": -0.44, "iao_charge_in_the_clean_stack": -0.78}], "new_bonds_angstrom": {"O64–O239": 1.47}, "broken_bonds_angstrom": {"O109–Hf147": 3.2, "Hf168–O239": 3.37}, "largest_move_of_a_host_atom_angstrom": {"within 5 Å": 1.15, "beyond": 0.39}, "included_correction_for_periodic_images_eV": 0.18, "near_atoms_angstrom": {"O64": [0.03, 0.03, -0.32], "O239": [1.4, -0.1, 0.17], "Hf159": [-1.26, -1.72, 0.53], "Hf146": [1.22, -0.98, -1.82], "O217": [-1.38, -0.32, 2.11], "O214": [-2.55, 0.28, -0.05], "O198": [0.56, -2.53, -0.47], "Hf180": [1.49, 1.47, 1.61], "O139": [1.03, 2.5, -0.18], "Hf173": [-0.22, 2.25, -1.75], "O229": [1.23, 0.91, -2.67], "O136": [-1.6, 0.94, -2.47], "O246": [-0.31, 2.28, 2.17], "Hf160": [-2.24, 1.74, 1.41], "O129": [-2.17, -2.14, -1.35], "O199": [1.28, 0.18, 3.23], "O84": [-0.04, -1.83, -3.11], "Hf171": [-3.16, -0.3, -1.83], "O73": [3.12, -1.57, -1.75], "O248": [3.29, -2.87, 0.71], "Hf168": [4.48, -1.42, -0.22], "O255": [4.71, 0.59, -0.37], "O89": [-1.77, 3.83, -2.4], "O190": [-4.78, -1.66, -1.12], "O109": [-4.56, 0.8, -2.64], "O120": [5.18, -1.32, 1.67], "Hf170": [5.01, 2.09, -1.82], "O242": [-4.35, 3.28, -2.19], "O63": [-2.02, 2.36, -4.99], "Hf147": [-3.22, 3.43, -3.86], "Zn60": [-5.44, 0.74, -4.41], "O259": [-4.82, 2.61, -5.01], "O91": [-3.68, 5.14, -4.63]}}, "change of HSE06's formation energy in a cell of twice the area, eV": -0.14}, {"charge": "+1", "formation_energy_eV": {"HSE06": -0.99, "HISS": -1.43, "r²SCAN": -0.27}, "in_HSE06": {"net_spin_moment_mu_B": 1, "atoms": [{"atom": "O64", "bonds_angstrom": {"Hf159": 2.202, "Hf146": 2.225, "Hf180": 2.359}, "bond_angles_degrees": [101.9, 109.6, 132.5], "iao_charge": -0.56, "iao_charge_in_the_clean_stack": -0.82}, {"atom": "O239", "bonds_angstrom": {"Hf180": 2.116, "Hf146": 2.167, "Hf168": 2.171}, "bond_angles_degrees": [99.7, 122.0, 138.3], "iao_charge": -0.71, "iao_charge_in_the_clean_stack": -0.78}, {"atom": "O109", "bonds_angstrom": {"Hf171": 1.972, "Zn60": 1.978, "Hf170": 2.13}, "bond_angles_degrees": [93.8, 124.9, 130.7], "iao_charge": -0.93, "iao_charge_in_the_clean_stack": -0.94}, {"atom": "Hf147", "bonds_angstrom": {"O91": 1.935, "O63": 1.975, "O242": 2.023, "O89": 2.093, "O259": 2.12}, "iao_charge": 1.52, "iao_charge_in_the_clean_stack": 1.51}], "broken_bonds_angstrom": {"O109–Hf147": 2.91}, "largest_move_of_a_host_atom_angstrom": {"within 5 Å": 0.24, "beyond": 0.23}, "hirshfeld_spins": {"O64": 0.61, "O239": 0.26}, "hyperfine_couplings_MHz": [{"atom": "O64", "isotope": "O-17", "isotropic": -45.8, "principal_values": [-254.0, 57.8, 58.8]}, {"atom": "O239", "isotope": "O-17", "isotropic": -45.1, "principal_values": [-137.1, 0.5, 1.3]}, {"atom": "O214", "isotope": "O-17", "isotropic": -12.2, "principal_values": [-33.5, -1.7, -1.3]}, {"atom": "Hf168", "isotope": "Hf-177", "isotropic": 19.6, "principal_values": [17.3, 17.4, 24.1]}], "localised_orbitals": [{"eV": 2.22, "spin": "down", "filling": 0.0, "share_on_the_near_atoms": 0.92, "largest_shares": {"O64": 0.55, "O239": 0.23}}], "included_correction_for_periodic_images_eV": 0.04, "near_atoms_angstrom": {"O64": [0.09, -0.05, 0.06], "Hf159": [-1.28, -1.72, 0.54], "Hf146": [1.26, -0.89, -1.64], "O239": [2.35, -0.11, 0.07], "Hf180": [1.49, 1.29, 1.4], "O214": [-2.55, 0.31, -0.05], "O198": [0.55, -2.52, -0.41], "O139": [0.98, 2.46, -0.28], "O217": [-1.62, -0.36, 2.18], "Hf173": [-0.3, 2.34, -1.82], "O136": [-1.6, 0.93, -2.41], "O246": [-0.32, 2.21, 2.08], "O229": [1.2, 0.93, -2.65], "Hf160": [-2.27, 1.77, 1.4], "O199": [1.23, 0.08, 3.08], "O129": [-2.22, -2.09, -1.32], "O84": [-0.03, -1.77, -3.0], "Hf171": [-3.28, -0.29, -1.79], "Hf168": [4.19, -1.24, -0.14], "O89": [-1.84, 3.83, -2.42], "O109": [-4.48, 0.96, -2.74], "Hf170": [5.01, 2.15, -1.82], "O63": [-2.06, 2.33, -4.98], "O242": [-4.43, 3.42, -2.18], "Hf147": [-3.3, 3.38, -3.86], "Zn60": [-5.49, 0.74, -4.42], "O259": [-4.88, 2.63, -5.05], "O91": [-3.63, 5.13, -4.62]}}, "change of HSE06's formation energy in a cell of twice the area, eV": -0.06}, {"charge": "0", "formation_energy_eV": {"HSE06": 0.0, "HISS": 0.0, "r²SCAN": 0.0}, "in_HSE06": {"net_spin_moment_mu_B": 0, "atoms": [{"atom": "O64", "bonds_angstrom": {"Hf146": 2.108, "Hf159": 2.12, "Hf180": 2.304}, "bond_angles_degrees": [102.0, 104.0, 130.3], "iao_charge": -0.82, "iao_charge_in_the_clean_stack": -0.82}], "largest_move_of_a_host_atom_angstrom": {"within 5 Å": 0.0, "beyond": 0.01}, "included_correction_for_periodic_images_eV": 0.0, "near_atoms_angstrom": {"O64": [0.0, 0.0, 0.0], "Hf146": [1.23, -0.85, -1.49], "Hf159": [-1.25, -1.63, 0.52], "Hf180": [1.46, 1.23, 1.29], "O239": [2.54, -0.02, -0.01], "O198": [0.55, -2.52, -0.37], "O139": [1.0, 2.5, -0.3], "O217": [-1.68, -0.29, 2.17], "O214": [-2.79, 0.39, -0.03], "Hf173": [-0.33, 2.28, -1.8], "O136": [-1.64, 0.88, -2.39], "O229": [1.19, 0.92, -2.65], "O246": [-0.32, 2.23, 2.07], "Hf160": [-2.27, 1.79, 1.4], "O199": [1.19, 0.05, 3.0], "O129": [-2.23, -2.02, -1.32], "O84": [-0.02, -1.76, -2.95]}}, "change of HSE06's formation energy in a cell of twice the area, eV": 0.0}], "agreement_of_the_functionals": {"formation_energies_of_one_sign": "2 of 2"}, "run_times": ["r²SCAN relaxation in our DFT code (260 atoms): 227 s on 16 vCPUs (AMD EPYC).", "search of the defect's forms with the learned potential PET-MAD, 2 runs (260 atoms): 112 to 185 s each on 16 vCPUs (Intel Xeon).", "r²SCAN single point with a search for lower states in our DFT code (260 atoms): 201 s on 32 vCPUs (AMD EPYC).", "r²SCAN rough single points on the proposed forms in our DFT code (260 atoms): 224 s on 16 vCPUs (Intel Xeon 6975P-C).", "r²SCAN relaxation in our DFT code, 7 runs (260 atoms): 13 to 41 s each on one H100.", "relaxations with a learned potential, and not DFT, 3 runs (260 atoms): 7 to 17 s each on one shared H100.", "r²SCAN single point with a search for lower states in our DFT code, 2 runs (260 atoms): 18 to 20 s each on one H100.", "HSE06 relaxation in our DFT code (260 atoms): 405 s on 32 vCPUs (AMD EPYC).", "HSE06 single point with a search for lower states in our DFT code (260 atoms): 1,134 s on 32 vCPUs (AMD EPYC).", "HSE06 relaxation in our DFT code, 7 runs (260 to 520 atoms): 20 to 241 s each on one H100.", "HSE06 single point with a search for lower states in our DFT code, 4 runs (260 atoms): 63 to 75 s each on one H100.", "HISS single point with a search for lower states in our DFT code, 3 runs (260 atoms): 94 to 107 s each on one H100.", "HISS single point with a search for lower states in our DFT code (260 atoms): 1,857 s on 32 vCPUs (Intel Xeon).", "TASK single point with a search for lower states in our DFT code, 3 runs (260 atoms): 19 to 23 s each on one H100.", "TASK single point with a search for lower states in our DFT code (260 atoms): 219 s on 32 vCPUs (AMD EPYC).", "HSE06 relaxation in our DFT code (520 atoms): 54 s on one H200."]}